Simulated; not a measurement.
{"formula": "ZrSnS3", "space_group": "Pnma", "property": "relaxed structure and ground state", "method": {"name": "PBE+D3", "program": "dft", "in_general": "The crystal is relaxed with density functional theory in a plane-wave PAW code, using PBE+D3, with spin. That is PBE, a GGA functional, with the D3(BJ) correction for dispersion forces. DFT starts from a learned potential's guess (PET-MAD or PET-OMat) where that lies near the starting structure, and from the starting structure too where the guess goes far. A few collinear magnetic orders are tried wherever a moment survives, and the relaxation keeps the starting symmetry unless such an order lowers it. All this is at 0 K, for perfectly ordered crystals, without zero-point energy, spin–orbit coupling or a Hubbard U."}, "structure": {"cell": {"a": 9.146, "b": 3.709, "c": 13.594}, "sites": [["Zr", "4c", 0.1649, 0.25, 0.0472], ["Sn", "4c", 0.0346, 0.25, 0.6715], ["S", "4c", 0.0094, 0.25, 0.8902], ["S", "4c", 0.1663, 0.25, 0.4877], ["S", "4c", 0.2739, 0.25, 0.2182]], "relaxed_in": "PBE+D3", "starting_structure": "a measured one from the Crystallography Open Database", "before_relaxation": {"space_group": "Pnma", "cell": {"a": 9.188, "b": 3.717, "c": 13.839}, "sites": [["Zr", "4c", 0.1638, 0.25, 0.0495], ["Sn", "4c", 0.0367, 0.25, 0.6715], ["S", "4c", 0.0123, 0.25, 0.8924], ["S", "4c", 0.1682, 0.25, 0.4918], ["S", "4c", 0.2742, 0.25, 0.2166]]}}, "values": {"volume_Å3_per_atom": 23.05, "density_g_per_cm3": 4.41, "formation_energy_eV_per_atom": -1.176, "band_gap_eV": 0.79, "least_direct_gap_eV": 0.79, "magnetic_order": "none"}, "measured": ["Measured at 295 K: a = 9.188 Å, b = 3.717 Å and c = 13.839 Å (Meetsma et al., Acta Crystallographica C, 1993; COD 2001131). The relaxed volume is 2.4% smaller. In the measured cell, the relaxed fractional coordinates put every atom within 0.06 Å of its measured place."], "notes_on_the_results": {"notes": ["Relaxed ZrSnS₃: space group Pnma, 20 atoms in the primitive cell, 23.05 Å³ per atom, 4.41 g/cm³", "Neighbours: Zr has 6 S at 2.53 to 2.59 Å [ZrS₆ octahedron, angles 86 to 94°]. Sn has 4 S (2 at 2.63, 1 at 2.77 and 1 at 2.98 Å) [SnS₄, all to one side, with angles of 79, 86, 90 and 159°; 2 more S at 3.39 Å]. S1 has 3 Zr (1 at 2.56 and 2 at 2.59 Å) and 1 Sn at 2.98 Å. S2 has 2 Zr at 2.54 Å and 1 Sn at 2.77 Å. S3 has 1 Zr at 2.53 Å and 2 Sn at 2.63 Å. The shortest Zr–Zr distance is 3.71 Å, Sn–Sn 3.71 Å and Zr–Sn 3.72 Å.", "DFT ends in this structure both from the starting structure and from a learned potential's guess.", "Formation energy: −1.176 eV per atom, from hcp Zr (space group P6_3/mmc), white Sn (space group I4_1/amd; PBE+D3 puts this form 49 meV per atom lower than grey Sn) and orthorhombic S₈ (space group Fddd).", "Magnetism: no moments survive from a start with parallel spins.", "Band gap (PBE+D3): 0.79 eV, direct, at a point near k = (0.17, 0, 0). The conduction bands are as low at Γ, to within 0.01 eV. Here k is in the reciprocal axes of the conventional cell."]}, "run_times": {"this_calculation": ["PBE+D3 single point, 4 runs (20 atoms): from 11 s (20 k-points, spin-polarised) to 20 s (96 k-points) on 4 vCPUs (AMD EPYC), summing to 60 s.", "PBE+D3 relaxation, 3 runs (20 atoms, 20 k-points): from 10 s (5 steps) to 18 s (9 steps) on 4 vCPUs (AMD EPYC), summing to 42 s.", "PBE+D3 relaxation, 2 runs (20 atoms): 8 s (84 k-points, 2 steps) and 11 s (48 k-points, 6 steps) on 16 vCPUs (AMD EPYC).", "PBE+D3 single point with band energies (20 atoms, 60 k-points, bands at 74 k-points): 17 s on 16 vCPUs (AMD EPYC).", "PBE+D3 single point with band energies (20 atoms, 60 k-points, bands at 12 k-points): 14 s on 4 vCPUs (AMD EPYC).", "s-dftd3, D3 dispersion energies at several volumes (20 atoms): 1 s on 4 vCPUs (AMD EPYC).", "Together these used 17 vCPU-minutes."]}}